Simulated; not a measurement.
{"formula": "LiOsO3", "space_group": "R3c", "property": "effective masses", "method": {"name": "r²SCAN without spin–orbit coupling or phonons, as the bare bands' conductivity masses, averaged over each edge's carriers at 300 K", "program": "The DFT code and BoltzTraP2 26.3.1", "known_error": "We have no test on magnets, whose masses depend strongly on the functional."}, "notes": ["A carrier's mass is the harmonic mean over directions.", "The distance to the next band is the least at one k-point, among the states within 0.1 eV of the edge.", "Spin–orbit coupling on its heavy atoms can change the masses markedly.", "The moments are held in their order, which a real crystal may have lost at 300 K. Another order, even of nearly the same energy, can halve or double a heavy mass.", "Coordinates of k are in the reciprocal axes of the conventional cell.", "The remaining notes are on the crystal's structure and ground state.", "With spin–orbit coupling a gap in r²SCAN is usually too narrow, so it needn't be nearer the real one than the gap without.", "The magnetic orders were compared without spin–orbit coupling, which is strong on Os, and can change which is lowest.", "r²SCAN can choose the wrong magnetic order, or give one to a crystal that really has none."], "caution": "Some of these results are doubtful; see the notes after them.", "values": {"electron_mass_mₑ": 0.57, "electron_masses_by_direction_mₑ": {"in the ab plane": 0.62, "along c": 0.49}, "electron_density_of_states_mass_mₑ": 1.8, "effective_density_of_conduction_states_at_300_K_per_cm3": 6e+19, "conduction_bottom_at": "near k = (0.03, 0.22, 0.46)", "distance_to_the_next_conduction_band_of_its_spin_eV": 0.46, "hole_mass_mₑ": 1.1, "hole_masses_by_direction_mₑ": {"in the ab plane": 1.2, "along c": 0.99}, "hole_density_of_states_mass_mₑ": 4.4, "effective_density_of_valence_states_at_300_K_per_cm3": 2.3e+20, "valence_top_at": "near k = (0.36, 0.07, 0.75)", "distance_to_the_next_valence_band_of_its_spin_eV": 0.19}, "structure": {"cell": {"a": 5.043, "c": 13.32}, "sites": [["Li", "6a", 0, 0, 0], ["Os", "6a", 0, 0, 0.2147], ["O", "18b", 0.0393, 0.3379, 0.2949]], "relaxed_in": "r²SCAN", "starting_structure": "a calculated one from the Materials Project"}, "ground_state": {"method": "r²SCAN", "program": "dft", "energy_above_hull_meV_per_atom": 0, "magnetic_order": "antiferromagnetic"}, "notes_on_the_results": {"notes": ["The valence band comes within 0.02 eV of its top at a point near k = (0.36, 0.07, 0.74) too.", "The gap of these bands, 0.54 eV, is well under HSE06's, 1.67, but HSE06 can overstate the gaps of such compounds, so either may be the nearer.", "The real crystal may be a metal, without these band edges.", "The remaining notes are on the crystal's structure and ground state.", "Without a U, the gap in r²SCAN of a compound with moments on an open d shell can be several times too narrow."]}, "run_times": {"this_property": ["r²SCAN single point with band energies, 6 runs (10 atoms, 432 k-points, spin-polarised): from 7 s (bands at 2 k-points) to 19 s (bands at 320 k-points) on 16 vCPUs, summing to 89 s.", "BoltzTraP2, band interpolation and Boltzmann transport (10 atoms, 10 bands, 583 irreducible k-points): 12 s on 4 vCPUs (Intel Xeon).", "Together these used 25 vCPU-minutes."]}}